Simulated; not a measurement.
{"formula": "Y2O3", "space_group": "Ia-3", "property": "the elastic constants, and the bulk, shear and Young's moduli", "method": {"name": "small strains, starting from the crystal as relaxed in revPBE", "program": "our DFT code", "run_in": "revPBE", "as_run": ["Our DFT code strained the relaxed crystal, in revPBE."], "in_general": "The cell is strained slightly along each independent direction, its atoms are relaxed, and the elastic constants are read from the stresses, in the ground state's own method and magnetic order. The moduli are Hill's means for a dense polycrystal at 0 K. They say how a perfect crystal gives at first, and nothing of when it yields or breaks. Our DFT code, VASP or ABINIT gives the forces and stresses, and our own scripts fit the constants to them. Outside our DFT code they also relax the atoms, and they correct VASP's stress for its cutoff."}, "notes": ["Our DFT code strained the relaxed crystal, in revPBE."], "values": {"bulk_modulus_in_GPa": 131, "shear_modulus_in_GPa": 61, "Young's_modulus_in_GPa": 159}, "structure": {"cell": {"a": 10.721}, "sites": [["Y", "8a", 0, 0, 0], ["Y", "24d", 0.2828, 0, 0.25], ["O", "48e", 0.0983, 0.1408, 0.63]], "relaxed_in": "revPBE", "starting_structure": "a measured one from the Crystallography Open Database"}, "notes_on_the_results": {"notes": ["Elastic constants in GPa (atoms relaxed under strains of about 1%): C₁₁ = 201, C₁₂ = 95.4, C₄₄ = 67.5.", "A polycrystal, by Hill's mean: bulk modulus 131 GPa, shear modulus 61.2 GPa, Young's modulus 159 GPa, Poisson's ratio 0.30."]}, "run_times": {"this_calculation": ["Our DFT code, revPBE relaxation in a fixed cell for the elastic constants, 3 runs (40 atoms, 32 k-points): from 5 s (1 step) to 2.0 min (5 steps) on 16 vCPUs, summing to 2.7 min."]}}